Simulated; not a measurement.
{"formula": "C3H6N4O3", "space_group": "C2/c", "property": "electric field gradients and quadrupole couplings", "method": {"name": "r²SCAN+rVV10", "program": "dft", "known_error": "In our tests on 74 crystals, 83 quadrupole couplings of various elements lay typically 10% from the measured ones, and within 25% four times in five, though small ones can be far off."}, "notes": ["The gradients are for atoms at rest. Vzz is the tensor's principal value of largest size. A coupling is the size of eQVzz/h, for the isotope's tabulated quadrupole moment Q (Stone, IAEA, INDC(NDS)-0833, 2021). A site's number counts its element's sites in the structure's order.", "Our tests had no ²H, and no ¹⁴N in a molecule. Where water or a CH₃, NH₃ or NH₄ group turns, a measured coupling is an average, and can be far smaller.", "The remaining notes are on the crystal's structure and ground state.", "In a crystal of molecules, the gap in r²SCAN+rVV10 was typically 35 to 45% narrower than by G₀W₀ in our tests."], "caution": "Some of these results are doubtful; see the notes after them.", "structure": {"cell": {"a": 7.021, "b": 7.061, "c": 20.921, "beta": 92.83}, "sites": [["C", "8f", 0.0068, 0.2005, 0.1256], ["C", "8f", 0.0907, 0.0877, 0.9373], ["C", "8f", 0.168, 0.4141, 0.2054], ["H", "8f", 0.0256, 0.4289, 0.6354], ["H", "8f", 0.1442, 0.057, 0.6216], ["H", "8f", 0.1356, 0.3041, 0.7005], ["H", "8f", 0.1799, 0.4197, 0.0015], ["H", "8f", 0.1889, 0.1267, 0.2018], ["H", "8f", 0.2707, 0.1341, 0.4574], ["O", "8f", 0.0498, 0.2573, 0.9448], ["O", "8f", 0.1068, 0.3137, 0.3992], ["O", "8f", 0.2334, 0.0869, 0.7432], ["N", "8f", 0.0241, 0.0145, 0.1069], ["N", "8f", 0.1, 0.4285, 0.6782], ["N", "8f", 0.1327, 0.2408, 0.1763], ["N", "8f", 0.2351, 0.0008, 0.9679]], "relaxed_in": "r²SCAN+rVV10", "starting_structure": "a measured one from the Crystallography Open Database"}, "values": {"sites": {"C1": {"Vzz_1e21_V_per_m2": 2.51, "asymmetry": 0.56}, "C2": {"Vzz_1e21_V_per_m2": 2.54, "asymmetry": 0.78}, "C3": {"Vzz_1e21_V_per_m2": 2.56, "asymmetry": 0.57}, "H1": {"Vzz_1e21_V_per_m2": 3.35, "asymmetry": 0.15, "isotope": "2H", "quadrupole_coupling_size_MHz": 0.232, "highest_NQR_line_MHz": 0.183}, "H2": {"Vzz_1e21_V_per_m2": 3.26, "asymmetry": 0.21, "isotope": "2H", "quadrupole_coupling_size_MHz": 0.225, "highest_NQR_line_MHz": 0.181}, "H3": {"Vzz_1e21_V_per_m2": 3.07, "asymmetry": 0.2, "isotope": "2H", "quadrupole_coupling_size_MHz": 0.212, "highest_NQR_line_MHz": 0.17}, "H4": {"Vzz_1e21_V_per_m2": 3.01, "asymmetry": 0.18, "isotope": "2H", "quadrupole_coupling_size_MHz": 0.208, "highest_NQR_line_MHz": 0.165}, "H5": {"Vzz_1e21_V_per_m2": 2.56, "asymmetry": 0.28, "isotope": "2H", "quadrupole_coupling_size_MHz": 0.177, "highest_NQR_line_MHz": 0.145}, "H6": {"Vzz_1e21_V_per_m2": 3.44, "asymmetry": 0.15, "isotope": "2H", "quadrupole_coupling_size_MHz": 0.237, "highest_NQR_line_MHz": 0.187}, "O1": {"Vzz_1e21_V_per_m2": -12.4, "asymmetry": 0.83, "isotope": "17O", "quadrupole_coupling_size_MHz": 7.68, "highest_NQR_line_MHz": 2.09}, "O2": {"Vzz_1e21_V_per_m2": -13.9, "asymmetry": 0.47, "isotope": "17O", "quadrupole_coupling_size_MHz": 8.6, "highest_NQR_line_MHz": 2.48}, "O3": {"Vzz_1e21_V_per_m2": -11.7, "asymmetry": 0.99, "isotope": "17O", "quadrupole_coupling_size_MHz": 7.24, "highest_NQR_line_MHz": 1.92}, "N1": {"Vzz_1e21_V_per_m2": -8.06, "asymmetry": 0.28, "Vzz_axis": "at 88° to the line to its nearest atom, an H", "isotope": "14N", "quadrupole_coupling_size_MHz": 3.98, "highest_NQR_line_MHz": 3.27}, "N2": {"Vzz_1e21_V_per_m2": -6.96, "asymmetry": 0.41, "Vzz_axis": "at 89° to the line to its nearest atom, an H", "isotope": "14N", "quadrupole_coupling_size_MHz": 3.44, "highest_NQR_line_MHz": 2.93}, "N3": {"Vzz_1e21_V_per_m2": -7.3, "asymmetry": 0.52, "Vzz_axis": "at 86° to the line to its nearest atom, an H", "isotope": "14N", "quadrupole_coupling_size_MHz": 3.61, "highest_NQR_line_MHz": 3.17}, "N4": {"Vzz_1e21_V_per_m2": -6.49, "asymmetry": 0.46, "Vzz_axis": "at 88° to the line to its nearest atom, an H", "isotope": "14N", "quadrupole_coupling_size_MHz": 3.21, "highest_NQR_line_MHz": 2.77}}}, "ground_state": {"method": "r²SCAN+rVV10", "program": "dft", "energy_above_hull_meV_per_atom": 5, "magnetic_order": "none"}, "notes_on_the_results": {"notes": ["By Löwdin's projections, N1's p orbital along the axis of Vzz holds 1.62 electrons, and the two across it 1.24 each on average; N2's p orbital along the axis of Vzz holds 1.65 electrons, and the two across it 1.30 each on average; N3's p orbital along the axis of Vzz holds 1.61 electrons, and the two across it 1.25 each on average. These counts move charge from anions to cations, so they compare only between sites with like neighbours, and to about 0.03 electron. In our tests such counts followed large changes of a gradient, but not always those of about 10%.", "Where the asymmetry is near 1, Vzz's sign and axis say little.", "The remaining notes are on the crystal's structure and ground state.", "Its volume ends 7% smaller than in the measured structure from which it began. The calculation leaves out thermal and zero-point expansion."]}, "run_times": {"this_property": ["r²SCAN+rVV10 single point with electric field gradients (64 atoms, 100 k-points): 14 s on 16 vCPUs (AMD EPYC).", "r²SCAN+rVV10 single point (64 atoms, 100 k-points): 26 s on 16 vCPUs (AMD EPYC).", "Together these used 11 vCPU-minutes."]}}